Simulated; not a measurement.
{"formula": "BiPd2O4", "space_group": "I4_1/a", "property": "plasma frequency and Fermi velocity", "method": {"name": "r²SCAN", "program": "The DFT code and BoltzTraP2 26.3.1", "known_error": "In our tests on 28 metals, its plasma frequencies missed the measured ones by 13% in the median and were mostly too high, most of all in the magnets Fe and FeSn, at 1.7 and 2.6 times the measured."}, "notes": ["BoltzTraP2 interpolated the bands from 1234 irreducible k-points. The sums over the Fermi surface are at 300 K, without spin–orbit coupling. The plasma frequency is Drude's, unscreened. All electrons are taken to have one mean free path λ, which isn't calculated. Correlations that make electrons heavier are left out."], "structure": {"origin_choice": 2, "cell": {"a": 5.879, "c": 10.078}, "sites": [["Bi", "4a", 0, 0.25, 0.125], ["Pd", "8d", 0, 0, 0.5], ["O", "16f", 0.156, 0.0508, 0.3244]], "relaxed_in": "r²SCAN", "starting_structure": "a calculated one from the Open Quantum Materials Database"}, "values": {"plasma_frequency_eV": 1.55, "rms_fermi_velocity_1e5_m_per_s": 1.54, "resistivity_times_mean_free_path_1e-16_ohm_m2": 35.2, "lowest_plasma_frequency_eV": 0.48, "highest_plasma_frequency_eV": 1.86, "resistivity_times_mean_free_path_along_best_axis_1e-16_ohm_m2": 24.9, "resistivity_times_mean_free_path_along_worst_axis_1e-16_ohm_m2": 203}, "ground_state": {"method": "r²SCAN", "program": "dft", "energy_above_hull_meV_per_atom": 0, "magnetic_order": "none"}, "notes_on_the_results": {"notes": ["The plasma frequency is 1.86 eV in the ab plane and 0.48 along c, with a root mean square of 1.55. On their own k-mesh, these sums have 0.48 states per eV and atom at the Fermi level.", "The resistivity times λ is 24.9 × 10⁻¹⁶ Ω m² in the ab plane and 203 along c, with a harmonic mean of 35.2."]}, "run_times": {"this_property": ["r²SCAN single point with band energies, 7 runs (14 atoms, 245 k-points): from 8 s (bands at 67 k-points) to 38 s (bands at 1,234 k-points) on 16 vCPUs (AMD EPYC), summing to 2.3 min.", "BoltzTraP2, band interpolation and Boltzmann transport, 4 runs (14 atoms, 4 bands): from 3 s (67 irreducible k-points) to 8 s (1,234 irreducible k-points) on 4 vCPUs (Intel Xeon), summing to 17 s.", "Together these used 38 vCPU-minutes."]}}